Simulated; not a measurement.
{"formula": "CsMgNiCl6", "space_group": "C2", "property": "refractive index and optical absorption", "method": {"name": "r²SCAN+U+rVV10 by independent particles, moved to HSE06's gap, without excitons, local fields, phonons or spin–orbit coupling", "program": "dft", "known_error": "We have no test on magnets, and in our tests on 54 other crystals with direct gaps over 1.2 eV, it missed the refractive index measured below the gap by 3% on average."}, "notes": ["HSE06 can hold up moments and open a false gap in a compound that is really a metal, as many with one d electron or a mixed valence are.", "The onsets share the error of HSE06's gap. In our tests on 44 magnetic insulators of 3d metals, HSE06 missed the measured gap, mostly an edge of absorption, by 0.7 eV on average, and was usually too wide.", "The remaining notes are on the crystal's structure and ground state.", "In our tests on five chlorides and bromides, the gap in r²SCAN with a U was up to 1.5 eV too narrow.", "r²SCAN+U+rVV10 can choose the wrong magnetic order, or give one to a crystal that really has none."], "caution": "Some of these results are doubtful; see the notes after them.", "structure": {"cell": {"a": 6.404, "b": 10.414, "c": 7.811, "beta": 92.91}, "sites": [["Cs", "2a", 0, 0, 0], ["Mg", "2b", 0, 0.6674, 0.5], ["Ni", "2b", 0, 0.3214, 0.5], ["Cl", "4c", 0.1397, 0.4777, 0.6678], ["Cl", "4c", 0.1733, 0.1734, 0.6647], ["Cl", "4c", 0.2009, 0.8077, 0.692]], "relaxed_in": "r²SCAN+U+rVV10 (U = 2.4 eV on Ni)", "starting_structure": "a calculated one from the Alexandria database"}, "values": {"refractive_index_at_long_wavelengths": 1.95, "electronic_permittivity": 3.84, "refractive_index_at_589_nm": 1.28, "refractive_index_at_589_nm_by_polarisation": {"along b": 1.02, "at 37° from a": 1.16, "at 34° from c": 1.66}, "birefringence_at_long_wavelengths": 0.452, "birefringence_at_589_nm": 0.639, "abbe_number": null, "onset_of_direct_absorption_at_1_per_μm_eV": 1.51, "onset_above_band_gap_eV": 0.01, "onset_of_direct_absorption_at_10_per_μm_eV": 1.77, "direct_absorption_at_589_nm_per_μm": 11, "efficiency_of_an_ideal_solar_cell_0.5_μm_thick_by_direct_absorption_percent": 29.6}, "ground_state": {"method": "r²SCAN+U+rVV10", "program": "dft", "energy_above_hull_meV_per_atom": 121, "magnetic_order": "antiferromagnetic"}, "notes_on_the_results": {"notes": ["Every transition is moved up by 0.98 eV, which makes the least direct gap 1.51 eV, as in HSE06. That is also its band gap, to within 0.02 eV.", "The transition across r²SCAN+U+rVV10's least direct gap is forbidden or nearly so: its Kane energy 2|p|²/m is under 0.01 eV. No transition at that point up to 3.0 eV higher has a mean Kane energy of 1 eV.", "Up to 9 eV, the mean ε₂, smoothed by 0.1 eV, has peaks of 5.1 at 1.9 eV, 1.4 at 2.7 eV, 3.4 at 4.2 eV and 1.3 at 6.4 eV.", "Light of 589 nm lies above the direct gap, so the index there is the real part of a complex one, which we haven't tested and which can change fast with the wavelength. The mean index doesn't rise from 656 nm to 486, where it is 1.98 and 1.79, so it has no Abbe number.", "The mean indices, the absorption, its onsets and the efficiency are from n and k averaged over the three principal polarisations, whose permittivities are the eigenvalues of the complex tensor. The electronic permittivity is the mean of those eigenvalues in the static limit, and so needn't be the mean index squared. At 589 nm the three polarisations have indices of 1.02, 1.17 and 1.65, and coefficients 4πk/λ of 18, 13 and 2.1 per μm. The principal polarisations aren't all linear here, so their indices differ from those of linear ones, which give the birefringence. Where the polarisations differ much, a real film or powder can be far from their mean, depending on its grains' size and orientation.", "Sunlight (AM1.5G) offers 29.2 mA/cm² above the band gap of 1.49 eV, of which a film 500 nm thick on a mirror, with no reflection at its front, absorbs 26.9. With only the radiative loss of a perfect absorber with that gap, a film's efficiency would be 29.6%. That is as uncertain as the absorption near the edge.", "The shift exceeds the gap that it corrects, so the strength of the absorption near the edge is uncertain. Where that absorption is strong, the index is uncertain too, even at long wavelengths. In a magnet one shift for all transitions is crude, and those within an ion's own shell, which colour many such crystals, are missing."]}, "run_times": {"this_property": ["HSE06 single point with band energies (18 atoms, 18 k-points, bands at 8 k-points, spin-polarised): 1.9 min on 16 vCPUs (Intel Xeon).", "r²SCAN+U+rVV10 single point with independent-particle optics (18 atoms, 80 k-points, 20-point k-mesh for the optics, 181 bands, k·p interpolation between the k-points, spin-polarised): 1.7 min on 16 vCPUs (AMD EPYC).", "r²SCAN+U+rVV10 single point with independent-particle optics (18 atoms, 80 k-points, 1 k-point for the optics, 39 empty bands, spin-polarised): 88 s on 16 vCPUs (Intel Xeon).", "Together these used 82 vCPU-minutes."]}}